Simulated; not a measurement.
{"formula": "C10H17NO6", "space_group": "P2_1", "property": "effective masses", "method": {"name": "r²SCAN+rVV10 without spin–orbit coupling or phonons, as the bare bands' conductivity masses, averaged over each edge's carriers at 300 K", "program": "The DFT code and BoltzTraP2 26.3.1"}, "notes": ["A carrier's mass is the harmonic mean over directions.", "The distance to the next band is the least at one k-point, among the states within 0.1 eV of the edge.", "A density-of-states mass gives the effective density of states at 300 K, and can lie under the conductivity mass where a band isn't parabolic.", "Values are capped at 50 mₑ. A heavier mass is only rough, and the interpolation's noise can make it far too light.", "Coordinates of k are in the reciprocal axes of the conventional cell.", "The remaining notes are on the crystal's structure and ground state.", "In a crystal of molecules, the gap in r²SCAN+rVV10 was typically 35 to 45% narrower than by G₀W₀ in our tests."], "caution": "Some of these results are doubtful; see the notes after them.", "structure": {"cell": {"a": 6.063, "b": 6.639, "c": 13.55, "beta": 100.23}, "sites": [["C", "2a", 0.0264, 0, 0.3579], ["C", "2a", 0.0352, 0.4634, 0.7534], ["C", "2a", 0.0773, 0.09, 0.793], ["C", "2a", 0.1796, 0.5204, 0.5915], ["C", "2a", 0.196, 0.29, 0.7831], ["C", "2a", 0.2156, 0.6272, 0.9796], ["C", "2a", 0.2864, 0.7301, 0.5955], ["C", "2a", 0.3056, 0.5643, 0.887], ["C", "2a", 0.3726, 0.266, 0.7155], ["C", "2a", 0.4636, 0.1474, 0.1169], ["H", "2a", 0.0175, 0.6065, 0.146], ["H", "2a", 0.0491, 0.563, 0.9768], ["H", "2a", 0.1068, 0.2888, 0.3387], ["H", "2a", 0.118, 0.9393, 0.2152], ["H", "2a", 0.1234, 0.87, 0.3907], ["H", "2a", 0.1257, 0.4894, 0.5114], ["H", "2a", 0.1557, 0.8436, 0.5765], ["H", "2a", 0.2021, 0.972, 0.8118], ["H", "2a", 0.2191, 0.5841, 0.2934], ["H", "2a", 0.2039, 0.7911, 0.9816], ["H", "2a", 0.3262, 0.579, 0.0479], ["H", "2a", 0.3485, 0.114, 0.0474], ["H", "2a", 0.3796, 0.7641, 0.6703], ["H", "2a", 0.4007, 0.0832, 0.1806], ["H", "2a", 0.4214, 0.1993, 0.4441], ["H", "2a", 0.4642, 0.3399, 0.5851], ["H", "2a", 0.4719, 0.3106, 0.1264], ["O", "2a", 0.0669, 0.536, 0.2976], ["O", "2a", 0.1685, 0.1695, 0.3777], ["O", "2a", 0.1572, 0.6315, 0.7988], ["O", "2a", 0.3035, 0.3478, 0.8813], ["O", "2a", 0.4282, 0.7412, 0.523], ["O", "2a", 0.4672, 0.6503, 0.2568], ["N", "2a", 0.3472, 0.3679, 0.6293]], "relaxed_in": "r²SCAN+rVV10", "starting_structure": "a measured one from the Crystallography Open Database"}, "values": {"electron_mass_mₑ": 41, "electron_masses_by_direction_mₑ": {"at 14° from [101]": 34, "along b": 36, "at 28° from [10−1]": "over 50"}, "electron_density_of_states_mass_mₑ": 16, "effective_density_of_conduction_states_at_300_K_per_cm3": 1.6e+21, "conduction_bottom_at": "Γ", "distance_to_the_next_conduction_band_eV": 0.0, "hole_mass_mₑ": 16, "hole_masses_by_direction_mₑ": {"along b": 9.5, "along a": 13, "normal to the ab plane": "over 50"}, "hole_density_of_states_mass_mₑ": 8.5, "effective_density_of_valence_states_at_300_K_per_cm3": 6.2e+20, "valence_top_at": "zone-boundary point k = (0.5, 0, 0)", "distance_to_the_next_valence_band_eV": 0.0}, "ground_state": {"method": "r²SCAN+rVV10", "program": "dft", "energy_above_hull_meV_per_atom": 186, "magnetic_order": "none"}, "notes_on_the_results": {"notes": ["Electrons, whose edge lies at Γ: 34.4 mₑ at 14° from [101], 35.7 along b and 64 at 28° from [10−1], with a harmonic mean of 41.2. Their density-of-states mass, with all bands and valleys, is 15.9 mₑ. At the edge's own wavevector, the next band lies 0.09 eV higher. Among the states within 0.1 eV of the edge, that vertical distance falls to zero.", "Holes, whose edge lies at the zone-boundary point k = (0.5, 0, 0): 9.46 mₑ along b, 12.6 along a and 470 normal to the ab plane, with a harmonic mean of 16.0. Their density-of-states mass, with all bands and valleys, is 8.53 mₑ. At the edge's own wavevector, the next band lies 0.15 eV lower. Among the states within 0.1 eV of the edge, that vertical distance falls to zero.", "A check of the slopes at some points suggests that the interpolation makes the electrons about 10% too heavy."], "on_the_method": {"known_error": "We have no test on crystals of molecules or on bands as narrow as its electrons' and holes', whose masses depend strongly on the functional, and whose real carriers often hop as small polarons."}}, "run_times": {"this_property": ["r²SCAN+rVV10 single point with band energies, 4 runs (68 atoms, 24 k-points): from 48 s (bands at 33 k-points) to 4.4 min (bands at 320 k-points) on 16 vCPUs (Intel Xeon), summing to 9.9 min.", "BoltzTraP2, band interpolation and Boltzmann transport (68 atoms, 8 bands, 113 irreducible k-points): 4 s on 4 vCPUs (Intel Xeon).", "Together these used 2.6 vCPU-hours."]}}